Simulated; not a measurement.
{"film": "amorphous In–Ga oxide (In:Ga = 3:1)", "defect": "one added H", "method": "Plane-wave PAW DFT in VASP 6.6.1, with the potentials In_d, Ga_d_GW, Zn, O and H, at 450 eV, in a periodic amorphous cell of about 72 metal atoms, made self-consistent at the one k-point (¼, ¼, ¼). Each run begins with a rough one in PBEsol, which in a charged cell gives a BRMIX warning, as it starts from neutral atoms. Every run is a single point at a structure that r²SCAN relaxed in our DFT code, in a cell that a learned potential had quenched. A defect's structure is a minimum from a search about one site. It needn't be the lowest there, nor its charge the stable one. The cell has one defect for about 100 O, and a uniform background cancels any charge. Its O are matched to the perfect film's by the least movement, which also names any vacant site, and a distance from the defect is from the nearest of that site and its H. r²SCAN and LAK are meta-GGAs, and HSE06 is a screened hybrid. A shift is a core electron's binding energy, as XPS sees it, less its element's mean in the perfect cell. An initial-state shift has no hole, and is that of the depth of r²SCAN's 1s level, for the metals too. A shift with the hole comes from the cost in total energy of taking an electron from one atom's O 1s, In 3d, Ga 2p or Zn 2p shell and out of the cell, while the valence electrons relax, without spin, and the atoms and the other core electrons are held. That cost less the 1s level's depth is set against its mean over eight O, or two atoms of that metal, drawn at random from the perfect cell, and the difference is added to the initial-state shift. A defect's cell is aligned with the perfect one on the levels of the half of the atoms that lie furthest from the defect. The atoms described are any hydroxyl's O, the nearest metal to any H on metal and, where electrons are trapped, the nearby metal or pair of metals whose spheres gain most s electrons in r²SCAN. Beside an H, those must also match the metals that hold the electrons in our DFT code. If that leaves no O or no metal, the most changed one is added, which is that within 4 Å whose 1s level the defect moves most, up or down. In, Ga and Zn count as bonded to O within 2.65, 2.35 and 2.5 Å, and to H within 2.45, 2.2 and 2.25, and H to O within 1.3. Sites with no such form, which can be most of them, give no value. Two sites that lead to one form count once, and a quantity is over those that have it in all its methods.", "film's_making": "The film is modelled by 8 cubic, periodic and stoichiometric cells of 180 atoms, with no surface and no hydrogen of their own. A learned potential cooled each from a melt, at 10 K/ps from 1,900 to 700 K, at no pressure. r²SCAN relaxed the cells to zero pressure, though a cube keeps a shear stress of about 1 GPa, and aged them: it put a vacancy (neutral, and +2) or a proton at each O, or a hydride beside each metal atom, relaxed, undid that and relaxed again, and kept any form that was over 0.04 eV lower with no O–O or metal–metal bond. A wider search can still find lower ones. A sputtered or ALD film isn't made so, and its structure may differ.", "known_errors": "An initial-state shift can have the wrong sign beside a defect: in our first 450 or so defects, r²SCAN's hole added 0.4 to 1.0 eV at a hydroxyl, and took 0.3 to 1.0 eV from a metal with trapped electrons, 0.2 ± 0.1 from a hydride's metal and 0.1 ± 0.2 from an O beside a vacancy. Beside a charged defect that was alone, with no free carriers, the shifts would be roughly 0.2 eV higher for each positive charge and lower for each negative one, which can be 100% of them, and that isn't added. The few drawn atoms leave the zero of the shifts with a hole unsure by about 0.04 eV, or 8% of a shift of 0.5 eV. In five defects' cells, a cutoff of 600 eV or four k-points moved r²SCAN's shifts by at most 0.01 eV, or 2% of their mean size. Between gases, such shifts were within about 5% of those of PySCF with all electrons, though each metal had only two or three gases. No larger cell was tried, and no second code has repeated a film.", "lab_check": "Against hydroxyls' measured O 1s shifts in eight crystalline hydroxides and oxyhydroxides, r²SCAN's were 14% (0.16 eV) off on average, mostly too small, which passes our bar of 25%. LAK's and HSE06's were 12% off. In amorphous InGaZnO₄, ZnGa₂O₄ and ZnAl₂O₄, seven separations of O 1s from a metal's line, less the same in that metal's own oxide, were 92% (0.23 eV) off in r²SCAN, which misses that bar, though the sources themselves scatter by 0.1 to 0.3 eV. The shifts of metal–metal bonds in GaSe and InSe had the right sign and were 33% too small, but are too few for a test. No shift at a vacancy or a hydride was checked.", "summary_of": "XPS shifts", "density_g/cm³": 6.51, "cells": 8, "the Ga 2p shift of a metal with a share of the trapped electrons at charge −1 (with two electrons trapped on metals), with the hole, in eV": {"values": 8, "how_many_of_those_are_of_a_form_that": {"is of a sort that in HSE06 is almost never as stable as charge +1, except in Ga-rich films with no In": 8, "leaves a lasting rearrangement of the film": 3, "is shallow in r²SCAN, and may ionise in a larger cell": 4, "lies over another that a wider search found at its site": 2, "relaxes to another structure in HSE06": 1}, "mean": {"r²SCAN": -0.43, "LAK": -0.5, "HSE06": -0.5}, "standard_deviation": {"r²SCAN": 0.25, "LAK": 0.28, "HSE06": 0.32}, "least": {"r²SCAN": -0.79, "LAK": -0.93, "HSE06": -0.99}, "most": {"LAK": -0.2, "HSE06": -0.16}}, "the Ga 2p shift of the most changed metal within 4 Å at charge +1, with the hole, in eV": {"values": 8, "how_many_of_those_are_of_a_form_that": {"leaves a lasting rearrangement of the film": 2, "relaxes to another structure in HSE06": 1}, "mean": {"r²SCAN": 0.22, "LAK": 0.25, "HSE06": 0.24}, "standard_deviation": {"r²SCAN": 0.23, "LAK": 0.23, "HSE06": 0.24}, "least": {"r²SCAN": -0.01, "LAK": 0.0, "HSE06": 0.01}, "most": {"r²SCAN": 0.72, "LAK": 0.71, "HSE06": 0.75}, "mean_by_the_atom's_neighbours,_or_for_a_hydroxyl's_H_by_its_O's": {"4 O (4 values)": {"r²SCAN": 0.3, "LAK": 0.3, "HSE06": 0.31}, "5 O (3 values)": {"r²SCAN": 0.17, "LAK": 0.2, "HSE06": 0.19}}}, "the Ga 2p shift of the nearest metal to an H on metal at charge −1, with the hole, in eV": {"values": 8, "how_many_of_those_are_of_a_form_that": {"leaves a lasting rearrangement of the film": 4, "is of a sort that usually isn't the lowest at this charge": 8, "lies over another that a wider search found at its site": 2}, "mean": {"r²SCAN": -0.31, "LAK": -0.32, "HSE06": -0.34}, "standard_deviation": {"r²SCAN": 0.22, "LAK": 0.2, "HSE06": 0.22}, "least": {"r²SCAN": -0.61, "LAK": -0.58, "HSE06": -0.64}, "most": {"r²SCAN": 0.07, "LAK": 0.04, "HSE06": 0.06}, "mean_by_the_atom's_neighbours,_or_for_a_hydroxyl's_H_by_its_O's": {"3 O and 1 H (4 values)": {"r²SCAN": -0.17, "LAK": -0.18, "HSE06": -0.21}, "4 O and 1 H (4 values)": {"r²SCAN": -0.44, "LAK": -0.45, "HSE06": -0.47}}}, "the In 3d shift of a metal with a share of the trapped electrons at charge −1 (with two electrons trapped on metals), with the hole, in eV": {"values": 48, "how_many_of_those_are_of_a_form_that": {"is shallow in r²SCAN, and may ionise in a larger cell": 32, "is of a sort that in HSE06 is almost never as stable as charge +1, except in Ga-rich films with no In": 48, "leaves a lasting rearrangement of the film": 25, "relaxes to another structure in HSE06": 2, "lies over another that a wider search found at its site": 4}, "mean": {"r²SCAN": -0.41, "LAK": -0.45, "HSE06": -0.48}, "standard_deviation": {"r²SCAN": 0.24, "LAK": 0.26, "HSE06": 0.28}, "least": {"r²SCAN": -0.92, "LAK": -1.01, "HSE06": -1.05}, "mean_by_the_atom's_neighbours,_or_for_a_hydroxyl's_H_by_its_O's": {"3 O (11 values)": {"r²SCAN": -0.31, "LAK": -0.34, "HSE06": -0.35}, "4 O (24 values)": {"r²SCAN": -0.39, "LAK": -0.42, "HSE06": -0.46}, "5 O (13 values)": {"r²SCAN": -0.53, "LAK": -0.57, "HSE06": -0.62}}}, "the In 3d shift of the most changed metal within 4 Å at charge +1, with the hole, in eV": {"values": 25, "how_many_of_those_are_of_a_form_that": {"leaves a lasting rearrangement of the film": 9, "lies over another that a wider search found at its site": 3}, "mean": {"r²SCAN": 0.19, "LAK": 0.2, "HSE06": 0.19}, "standard_deviation": {"r²SCAN": 0.3, "LAK": 0.31, "HSE06": 0.32}, "least": {"r²SCAN": -0.44, "LAK": -0.45, "HSE06": -0.46}, "most": {"r²SCAN": 0.75, "LAK": 0.76, "HSE06": 0.79}, "mean_by_the_atom's_neighbours,_or_for_a_hydroxyl's_H_by_its_O's": {"5 O (8 values)": {"r²SCAN": 0.25, "LAK": 0.25, "HSE06": 0.27}, "6 O (15 values)": {"LAK": 0.15}}}, "the In 3d shift of the nearest metal to an H on metal at charge −1, with the hole, in eV": {"values": 26, "how_many_of_those_are_of_a_form_that": {"leaves a lasting rearrangement of the film": 7, "is of a sort that usually isn't the lowest at this charge": 26, "relaxes to another structure in HSE06": 1, "lies over another that a wider search found at its site": 1, "is shallow in r²SCAN, and may ionise in a larger cell": 1}, "mean": {"r²SCAN": -0.21, "LAK": -0.23, "HSE06": -0.23}, "standard_deviation": {"r²SCAN": 0.25, "LAK": 0.26, "HSE06": 0.26}, "least": {"r²SCAN": -0.63, "LAK": -0.67, "HSE06": -0.68}, "most": {"r²SCAN": 0.22, "LAK": 0.22, "HSE06": 0.23}, "mean_by_the_atom's_neighbours,_or_for_a_hydroxyl's_H_by_its_O's": {"4 O and 1 H (10 values)": {"r²SCAN": -0.01, "LAK": -0.02, "HSE06": -0.02}, "5 O and 1 H (14 values)": {"r²SCAN": -0.36, "LAK": -0.39, "HSE06": -0.39}}}, "the O 1s shift of a hydroxyl's O at charge +1, with the hole, in eV": {"values": 33, "how_many_of_those_are_of_a_form_that": {"leaves a lasting rearrangement of the film": 11, "lies over another that a wider search found at its site": 3, "relaxes to another structure in HSE06": 1}, "mean": {"r²SCAN": 1.56, "LAK": 1.7, "HSE06": 1.57}, "standard_deviation": {"r²SCAN": 0.38, "LAK": 0.38, "HSE06": 0.39}, "least": {"r²SCAN": 0.94, "LAK": 1.07, "HSE06": 0.94}, "most": {"r²SCAN": 2.82, "LAK": 2.96, "HSE06": 2.85}, "mean_by_the_atom's_neighbours,_or_for_a_hydroxyl's_H_by_its_O's": {"In2Ga (9 values)": {"r²SCAN": 1.72, "LAK": 1.84, "HSE06": 1.72}, "In3 (17 values)": {"r²SCAN": 1.47, "LAK": 1.61, "HSE06": 1.48}, "InGa (3 values)": {"r²SCAN": 1.64, "LAK": 1.79, "HSE06": 1.64}}}, "the O 1s shift of a hydroxyl's O at charge −1 (with two electrons trapped on metals), with the hole, in eV": {"values": 32, "how_many_of_those_are_of_a_form_that": {"is shallow in r²SCAN, and may ionise in a larger cell": 20, "is of a sort that in HSE06 is almost never as stable as charge +1, except in Ga-rich films with no In": 32, "leaves a lasting rearrangement of the film": 16, "relaxes to another structure in HSE06": 2, "lies over another that a wider search found at its site": 4}, "mean": {"r²SCAN": 1.0, "LAK": 1.1, "HSE06": 0.97}, "standard_deviation": {"r²SCAN": 0.45, "LAK": 0.46, "HSE06": 0.46}, "least": {"r²SCAN": 0.31, "LAK": 0.4, "HSE06": 0.27}, "most": {"r²SCAN": 2.0, "LAK": 2.09, "HSE06": 1.98}, "mean_by_the_atom's_neighbours,_or_for_a_hydroxyl's_H_by_its_O's": {"In2 (13 values)": {"r²SCAN": 0.92, "LAK": 1.03, "HSE06": 0.88}, "In2Ga (5 values)": {"r²SCAN": 1.28, "LAK": 1.39, "HSE06": 1.25}, "In3 (9 values)": {"r²SCAN": 0.98, "LAK": 1.07, "HSE06": 0.96}, "InGa (4 values)": {"r²SCAN": 0.72, "LAK": 0.81, "HSE06": 0.68}}}, "the O 1s shift of the most changed O within 4 Å at charge −1, with the hole, in eV": {"values": 34, "how_many_of_those_are_of_a_form_that": {"leaves a lasting rearrangement of the film": 11, "is of a sort that usually isn't the lowest at this charge": 34, "relaxes to another structure in HSE06": 1, "lies over another that a wider search found at its site": 3, "is shallow in r²SCAN, and may ionise in a larger cell": 1}, "mean": {"r²SCAN": -0.37, "LAK": -0.39, "HSE06": -0.39}, "standard_deviation": {"r²SCAN": 0.39, "LAK": 0.4, "HSE06": 0.4}, "least": {"r²SCAN": -1.0, "LAK": -1.06, "HSE06": -1.04}, "most": {"r²SCAN": 0.34, "LAK": 0.32, "HSE06": 0.32}, "mean_by_the_atom's_neighbours,_or_for_a_hydroxyl's_H_by_its_O's": {"In2Ga (8 values)": {"r²SCAN": -0.25, "LAK": -0.26, "HSE06": -0.28}, "In3 (10 values)": {"r²SCAN": -0.6, "LAK": -0.63, "HSE06": -0.62}, "In3Ga (3 values)": {"r²SCAN": -0.2, "LAK": -0.22, "HSE06": -0.22}, "In4 (8 values)": {"r²SCAN": -0.6, "LAK": -0.63, "HSE06": -0.62}, "InGa2 (3 values)": {"r²SCAN": 0.21, "LAK": 0.2, "HSE06": 0.2}}}, "the change from the perfect film in the mean initial-state shift of the O other than a hydroxyl's within 4 Å of the defect at charge +1, in eV": {"values": 33, "how_many_of_those_are_of_a_form_that": {"leaves a lasting rearrangement of the film": 11, "lies over another that a wider search found at its site": 3, "relaxes to another structure in HSE06": 1}, "mean": {"r²SCAN": 0.09}, "standard_deviation": {"r²SCAN": 0.07}, "least": {"r²SCAN": -0.03}, "most": {"r²SCAN": 0.23}}, "the change from the perfect film in the mean initial-state shift of the O other than a hydroxyl's within 4 Å of the defect at charge −1 (with two electrons trapped on metals), in eV": {"values": 32, "how_many_of_those_are_of_a_form_that": {"is shallow in r²SCAN, and may ionise in a larger cell": 20, "is of a sort that in HSE06 is almost never as stable as charge +1, except in Ga-rich films with no In": 32, "leaves a lasting rearrangement of the film": 16, "relaxes to another structure in HSE06": 2, "lies over another that a wider search found at its site": 4}, "mean": {"r²SCAN": -0.04}, "standard_deviation": {"r²SCAN": 0.1}, "least": {"r²SCAN": -0.29}, "most": {"r²SCAN": 0.18}}, "the change from the perfect film in the mean initial-state shift of the O within 4 Å of the defect at charge −1, in eV": {"values": 34, "how_many_of_those_are_of_a_form_that": {"leaves a lasting rearrangement of the film": 11, "is of a sort that usually isn't the lowest at this charge": 34, "relaxes to another structure in HSE06": 1, "lies over another that a wider search found at its site": 3, "is shallow in r²SCAN, and may ionise in a larger cell": 1}, "standard_deviation": {"r²SCAN": 0.08}, "least": {"r²SCAN": -0.23}, "most": {"r²SCAN": 0.07}}, "the change from the perfect film in the number of the cell's O other than a hydroxyl's with an initial-state shift of over +0.8 eV at charge +1": {"values": 33, "how_many_of_those_are_of_a_form_that": {"leaves a lasting rearrangement of the film": 11, "lies over another that a wider search found at its site": 3, "relaxes to another structure in HSE06": 1}, "mean": {"r²SCAN": 0.06}, "standard_deviation": {"r²SCAN": 0.61}, "least": {"r²SCAN": -2.0}, "most": {"r²SCAN": 1.0}}, "the change from the perfect film in the number of the cell's O other than a hydroxyl's with an initial-state shift of over +0.8 eV at charge −1 (with two electrons trapped on metals)": {"values": 32, "how_many_of_those_are_of_a_form_that": {"is shallow in r²SCAN, and may ionise in a larger cell": 20, "is of a sort that in HSE06 is almost never as stable as charge +1, except in Ga-rich films with no In": 32, "leaves a lasting rearrangement of the film": 16, "relaxes to another structure in HSE06": 2, "lies over another that a wider search found at its site": 4}, "mean": {"r²SCAN": -0.34}, "standard_deviation": {"r²SCAN": 1.07}, "least": {"r²SCAN": -3.0}, "most": {"r²SCAN": 2.0}}, "the change from the perfect film in the number of the cell's O with an initial-state shift of over +0.8 eV at charge −1": {"values": 34, "how_many_of_those_are_of_a_form_that": {"leaves a lasting rearrangement of the film": 11, "is of a sort that usually isn't the lowest at this charge": 34, "relaxes to another structure in HSE06": 1, "lies over another that a wider search found at its site": 3, "is shallow in r²SCAN, and may ionise in a larger cell": 1}, "mean": {"r²SCAN": -0.41}, "standard_deviation": {"r²SCAN": 1.08}, "least": {"r²SCAN": -3.0}, "most": {"r²SCAN": 1.0}}}